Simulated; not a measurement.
{"formula": "MoO2", "space_group": "R3m", "property": "band gap under pressure", "method": {"name": "r²SCAN+U+rVV10 (U = 2.7 eV on Mo), from cells of slightly less and more volume with the shape and atoms relaxed, at 0 K", "program": "dft", "known_error": "In our tests of r²SCAN on nine mostly stiff crystals without moments, the gap's dE/d ln V was on average 1.0 eV from the measured one and its dE/dP 7 meV per GPa, though a soft crystal's error per GPa can be many times that."}, "notes": ["Its molecules, chains or layers are only weakly bound to one another, so the modulus, and any slope per GPa, is rough.", "The remaining notes are on the crystal's structure and ground state.", "In our tests on oxides, the gap in r²SCAN with a U missed measured ones by 0.5 eV on average, and was about as often too wide as too narrow."], "caution": "Some of these results are doubtful; see the notes after them.", "values": {"gap_slope_with_pressure_meV_per_GPa": -10.8, "gap_slope_with_log_volume_eV": 0.59, "least_direct_gap_slope_with_log_volume_eV": 1.41, "hydrostatic_bulk_modulus_GPa": 54.3}, "structure": {"cell": {"a": 2.807, "c": 14.768}, "sites": [["Mo", "3a", 0, 0, 0], ["O", "3a", 0, 0, 0.2512], ["O", "3a", 0, 0, 0.4155]], "relaxed_in": "r²SCAN+U+rVV10 (U = 2.7 eV on Mo)", "starting_structure": "a calculated one from the Open Quantum Materials Database"}, "ground_state": {"method": "r²SCAN+U+rVV10", "program": "dft", "energy_above_hull_meV_per_atom": 299, "band_gap_eV": 0.53, "magnetic_order": "none"}, "notes_on_the_results": {"notes": ["With 2% less and more volume (steps of 0.02 in ln V), and the shape and atoms relaxed, the pressure changes by +1.25 and −0.92 GPa, which is a bulk modulus of 54.3 GPa. Each 1% of volume changes a by 0.06% and c by 0.89%.", "The r²SCAN+U+rVV10 gap changes by −13 meV when squeezed and by +10 meV when stretched, so dE/d ln V is 0.59 eV and dE/dP is −10.8 meV per GPa.", "The least direct gap changes by −29 meV when squeezed and by +28 meV when stretched, so its dE/d ln V is 1.41 eV and its dE/dP is −26.0 meV per GPa.", "A slope of under 1 eV in the volume is within the method's error, so even its sign is unsure.", "The remaining notes are on the crystal's structure and ground state.", "The crystal lies 299 meV per atom above another structure of this formula, one from the Materials Project in space group P4_2/mnm."]}, "run_times": {"this_property": ["r²SCAN+U+rVV10 relaxation in a fixed cell, 5 runs (3 atoms, 1,323 k-points): from 9 s (1 step) to 14 s (3 steps) on 4 vCPUs (AMD EPYC), summing to 58 s.", "r²SCAN+U+rVV10 single point with band energies, 3 runs (3 atoms, 1,323 k-points, bands at 71 k-points): 7 to 9 s each on 4 vCPUs (AMD EPYC), summing to 25 s.", "Together these used 5.5 vCPU-minutes."]}}